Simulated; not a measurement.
{"formula": "ZrTaN", "space_group": "P4/nmm", "property": "electron–phonon coupling and superconductivity", "method": {"name": "Harmonic phonons and their coupling to the electrons by linear response in PBEsol, with spin–orbit coupling, and then the isotropic Eliashberg equations, with an assumed μ* of 0.13, the conventional value (arXiv:cond-mat/9604124), which we take at the phonons' root mean square energy", "program": "dft", "known_error": "In our tests on 11 heavy superconductors it gave 0.4 to 3.4 times the measured transition temperatures, and typically 0.8 times."}, "notes": ["The mesh of phonons stands for a supercell 12 Å wide. The electrons' smearing of 0.4 eV, with which the phonons were calculated, can hide a weak charge-density wave. For the sums over the Fermi surface, the phonons and their coupling were interpolated onto a much denser mesh.", "Our own script gets the gap at 0 K, which is Δ and not 2Δ, from the isotropic transition by Mitrović's fit, the coherence length from that gap, and the penetration depth from λ and the plasma energy, as means over directions for a crystal without defects.", "It's in PBEsol since we don't run r²SCAN's linear response with spin–orbit coupling."], "caution": "Some of these results are doubtful; see the notes after them.", "values": {"electron_phonon_coupling_lambda": 0.47, "lambda_by_the_element_that_moves": {"Zr": 0.16, "Ta": 0.21, "N": 0.1}, "three_lowest_branches_share_of_lambda_percent": 30, "most_strongly_coupled_share_of_the_zone_that_gives_half_of_lambda_percent": 38, "superconducting_temperature_K": 1.1, "superconducting_temperature_at_other_mu_star_K": {"0.10": 2.1, "0.16": 0.54}, "superconducting_temperature_anisotropic_K": 2.8, "superconducting_temperature_by_mcmillans_formula_K": 1.4, "superconducting_temperature_by_allen_and_dynes_formula_K": 1.4, "superconducting_gap_meV": 0.17, "gap_spread_percent": 170, "london_penetration_depth_nm": 47, "coherence_length_nm": 440, "sommerfeld_coefficient_with_phonon_enhancement_mJ_per_K2_per_mol_of_formula_units": 5.1, "states_of_both_spins_at_fermi_level_per_eV_per_atom": 0.49, "plasma_energy_eV": 5.1, "root_mean_square_fermi_speed_1e6_m_per_s": 0.53, "coupling_weighted_logarithmic_mean_phonon_energy_meV": 21, "coupling_weighted_root_mean_square_phonon_energy_meV": 33, "lambda_times_mean_square_phonon_energy_meV2": 520, "phonon_energy_below_which_half_of_lambda_lies_meV": 20, "highest_phonon_energy_meV": 73}, "structure": {"origin_choice": 2, "cell": {"a": 3.34, "c": 7.779}, "sites": [["Zr", "2c", 0.25, 0.25, 0.1442], ["Ta", "2c", 0.25, 0.25, 0.5878], ["N", "2c", 0.25, 0.25, 0.859]], "relaxed_in": "r²SCAN", "starting_structure": "a calculated one from the Alexandria database"}, "ground_state": {"method": "r²SCAN", "program": "dft", "energy_above_hull_meV_per_atom": 33, "magnetic_order": "none"}, "notes_on_the_results": {"notes": ["The values aren't for the structure given, but for the one to which it relaxes again in PBEsol without spin–orbit coupling, where its volume is 2.1% smaller.", "The anisotropic transition temperature is from equations that let the gap vary over the Fermi surface, and follow the density of states away from the Fermi level. At a quarter of that temperature, the middle 90% of the states at the Fermi level have gaps of 0.15 to 0.62 meV, a spread of 169% of their mean.", "With an eighth of the points on the mesh for the Fermi surface, λ comes out 10% lower, and the transition 0.5 K lower. The density of states on the mesh for the Fermi surface is 4% above the converged one, so λ is probably about as much too high. The figure that is given for the states at the Fermi level is the converged one, and not the mesh's. The phonons' own mesh wasn't refined. At q = (0, 0, 0.5), q = (0.5, 0, 0.5) and q = (0.5, 0.5, 0.5) in the reciprocal axes of the cell that is given, where a distortion would double the primitive cell, the phonons are merely interpolated, so an instability there could be missed."]}, "run_times": {"this_property": ["PBEsol single point, 2 runs (6 atoms): 3 s (100 k-points) and 8 s (1,024 k-points) on 4 vCPUs (Intel Xeon 6975P-C).", "PBEsol relaxation (6 atoms, 432 k-points, 5 steps): 8 s on 4 vCPUs (Intel Xeon 6975P-C).", "PBEsol+SOC DFPT electron–phonon coupling with its ground state, Boltzmann resistivity and Eliashberg equations (6 atoms, 432 k-points, 16-point q-mesh, 8,192-point fine k- and q-mesh): 16 min on 60 vCPUs (AMD EPYC).", "Together these used 16 vCPU-hours."]}}